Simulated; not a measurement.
{"formula": "Al2BiSb", "space_group": "I-42d", "property": "point defect", "of": {"defect": "interstitial Sb"}, "method": {"name": "HSE06 supercell at one k-point, with the atoms held where r²SCAN+rVV10 left them after a search in PBEsol, and corrected for its size", "program": "VASP 6.6.1, with our DFT code for the band gap and the permittivities, and pydefect 0.10.1 for the correction"}, "notes": ["Charges from +3 to −3 were calculated, in a supercell of 48 atoms whose images lie 11.7 Å apart. There, at one mean-value k-point, away from Γ, VASP relaxed 25 defect structures with PBEsol, and then, with r²SCAN+rVV10, the best at each charge that the defect held. A relaxation stops, often at its first step in the second functional, once it is predicted to gain under 4 meV more in the first or 8 meV in the second, and that gain is counted. One that runs out of steps may have up to 50 meV left. The size correction (after Kumagai and Oba) uses a static permittivity of 13.4.", "Each charge's spin was chosen at a k-point that splits degenerate levels, and in PBEsol unless another came close there, so a higher one may be the true one. Only its likeliest places were calculated, so a lower one may have been missed. Only the nearest neighbours are listed, so longer bonds may be left out.", "The remaining notes are on the crystal's structure and ground state.", "The ground state's two gaps alone don't show whether spin–orbit coupling has inverted the bands.", "Without spin–orbit coupling, the gap in r²SCAN+rVV10 of a compound of Pb, Bi or Po can be far wider than the real one, as it is in PbTe and Bi₂Te₃.", "With spin–orbit coupling a gap in r²SCAN+rVV10 is usually too narrow, unless the bands are inverted, so it needn't be nearer the real one than the gap without."], "caution": "Some of these results are doubtful; see the notes after them.", "structure": {"cell": {"a": 6.247, "c": 12.489}, "sites": [["Al", "8d", 0.2591, 0.25, 0.125], ["Bi", "4a", 0, 0, 0], ["Sb", "4b", 0, 0, 0.5]], "relaxed_in": "r²SCAN+rVV10", "starting_structure": "a calculated one from the Alexandria database"}, "values": {"host_band_gap_eV": 1.26, "stable_charges": [3, 2, 1, 0, -1], "further_charges_may_be_stable": true, "transition_levels": [{"charges": "+3/+2", "above_valence_band_eV": 0.1, "below_conduction_band_eV": 1.16}, {"charges": "+2/+1", "above_valence_band_eV": 0.3, "below_conduction_band_eV": 0.96}, {"charges": "+1/0", "above_valence_band_eV": 0.42, "below_conduction_band_eV": 0.84}, {"charges": "0/-1", "above_valence_band_eV": 0.58, "below_conduction_band_eV": 0.68}]}, "ground_state": {"method": "r²SCAN+rVV10", "program": "our DFT code", "energy_above_hull_meV_per_atom": 14, "magnetic_order": "none"}, "notes_on_the_results": {"notes": ["VASP then ran HSE06 on five of the defect's structures and on the perfect cell, with the atoms held. Those are the states that were stable in r²SCAN or might become so, and the hybrid hasn't tested any other charge. The valence-band top is the perfect cell's highest level, moved by r²SCAN's step from its k-point to the true top, and the gap of 1.3 eV is HSE06's by our DFT code. These values leave out spin–orbit coupling, which narrows the ground state's gap by 0.39 eV.", "As the Fermi level rises through the gap, the defect's charge goes from +3 to +2, then +1, then 0, then −1. (+3/+2) lies 0.10 eV above the valence-band top and 1.16 eV below the conduction-band bottom. (+2/+1) lies 0.30 eV above the valence-band top and 0.96 eV below the conduction-band bottom. (+1/0) lies 0.42 eV above the valence-band top and 0.84 eV below the conduction-band bottom. (0/−1) lies 0.58 eV above the valence-band top and 0.68 eV below the conduction-band bottom.", "Counting from the valence-band top, the study from r²SCAN+rVV10's energies, in the same gap, has (+3/+2) at 0.06 eV; (+2/+1) at 0.31 eV; (+1/0) at 0.42 eV; (0/−1) at 0.55 eV.", "At a charge of −1, it has 3 Al at 2.56 to 2.79 Å and 1 Sb at 2.86 Å, and one Sb atom has moved 1.5 Å away from it. At a charge of 0, with one unpaired electron and 70% of the atoms' spin on two Sb and two Bi, it has 3 Al at 2.59 to 2.85 Å and 1 Sb at 2.80 Å, and one Sb atom has moved 1.5 Å away from it. At a charge of +1, it has 4 Al at 2.76 to 2.84 Å, 3 Bi at 3.13 to 3.17 Å and 1 Sb at 3.15 Å. At a charge of +2, with one unpaired electron and 44% of the atoms' spin on one Sb, it has 4 Al at 2.83 to 2.88 Å, 3 Bi at 3.16 Å and 3 Sb at 3.17 to 3.31 Å. At a charge of +3, it has 4 Al at 2.89 to 2.94 Å, 3 Sb at 3.13 to 3.20 Å and 3 Bi at 3.19 Å.", "That near the valence-band top, and at so high a charge, (+3/+2) may not lie in the gap at all, given the error of the correction for the cell's size. The search stops at a charge of +3, though the defect has more electrons to lose. So a level may be missing where the Fermi level is low.", "The charges +2, +1 and 0 are stable by 0.10 eV at most, which is within this method's error, so they may not all be stable."], "on_the_method": {"known_error": "This sort of defect wasn't checked systematically, but donors' levels deeper than 0.1 eV were 0.3 eV from measured ones on average, and anion vacancies' 0.5 eV."}}, "run_times": {"this_property": ["Our DFT code, r²SCAN single point, 2 runs (8 atoms): 5 s (36 k-points) and 8 s (147 k-points) on 4 vCPUs (AMD EPYC).", "Our DFT code, r²SCAN single point with band energies, 2 runs (8 atoms, 36 k-points): 6 s (bands at 14 k-points) and 10 s (bands at 49 k-points) on 4 vCPUs (AMD EPYC).", "Our DFT code, HSE06 single point with band energies (8 atoms, 75 k-points, bands at 3 k-points): 60 s on 16 vCPUs (AMD EPYC).", "Our DFT code, r²SCAN single point with band energies (8 atoms, 75 k-points, bands at 4 k-points): 6 s on 4 vCPUs (AMD EPYC).", "Our DFT code, r²SCAN DFPT Γ-point phonons, permittivity and Born charges with their ground state (8 atoms, 5×5×5 k-mesh, 9×9×9 k-mesh for the density and further k-points of its own for the field's response): 75 s on 16 vCPUs (AMD EPYC).", "pydefect, finite-size charge corrections, 40 runs: 2 to 4 s each on 4 vCPUs, summing to 1.7 min.", "Its runs, timed or not, include those on the perfect crystal, and the semilocal search for the defect's structures."]}}